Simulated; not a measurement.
{"formula": "InMo4S8", "space_group": "F-43m", "property": "dielectric response", "method": {"name": "r²SCAN finite displacements for the vibrations and the Born charges, by forces and Berry phases, and PBEsol+U (U = 4.38 eV on Mo) perturbation theory for the electronic permittivity, at 0 K, in its magnetic order and averaged over that order's domains", "program": "dft", "known_error": "In our tests on magnetic insulators, nearly all with a U, PBEsol's electronic permittivity on its own structures was typically 17% above the measured one (17 crystals, whose mean errors ran from 5 to 40%), and in CrN, where it stood in as it does here, both permittivities were about 35% above those of one measured film, but no tested crystal had a moment on a 4d or 5d metal."}, "notes": ["The indices and the reflectance, at normal incidence, hold well below the gap and above the vibrations, and the polarisability is by Clausius and Mossotti's relation.", "Tensors have x along a and y in the plane of a and b, and a Born tensor is that of the atom at its site's listed position, with a row for each direction of the field. An element's sites are numbered in the structure's order.", "The listed frequencies are harmonic, at Γ and transverse, with each degenerate set given once. Stability away from Γ wasn't calculated.", "The remaining notes are on the crystal's structure and ground state.", "r²SCAN can choose the wrong magnetic order, or give one to a crystal that really has none."], "caution": "Some of these results are doubtful; see the notes after them.", "values": {"static_permittivity": 11.6, "electronic_permittivity": 10.6, "ionic_permittivity": 0.96, "refractive_index": 3.26, "principal_refractive_indices": [3.263, 3.263, 3.263], "birefringence": 0.0, "reflectance_below_the_gap": 0.282, "electronic_polarisability_Å3_per_formula_unit": 44.7, "static_permittivity_tensor": [[11.6, 0, 0], [0, 11.6, 0], [0, 0, 11.6]], "electronic_permittivity_tensor": [[10.6, 0, 0], [0, 10.6, 0], [0, 0, 10.6]], "born_charges_e": [{"site": "In", "mean": 2.72}, {"site": "Mo", "mean": 0.6, "tensor": [[0.6, 0.68, 0.68], [0.68, 0.6, 0.68], [0.68, 0.68, 0.6]]}, {"site": "S1", "mean": -1.37}, {"site": "S2", "mean": 0.09, "tensor": [[0.09, -0.05, -0.05], [-0.05, 0.09, -0.05], [-0.05, -0.05, 0.09]]}], "infrared_active_frequencies_cm-1": [112, 171, 277, 320, 372, 457], "permittivity_that_each_adds": [0.1, 0.06, 0.71, 0.0, 0.1, 0.0], "other_optical_frequencies_cm-1": [119, 177, 229, 264, 280, 345, 346, 410, 441], "highest_polar_longitudinal_frequency_cm-1": 457}, "structure": {"cell": {"a": 9.938}, "sites": [["In", "4a", 0, 0, 0], ["Mo", "16e", 0.3988, 0.3988, 0.3988], ["S", "16e", 0.1407, 0.1407, 0.1407], ["S", "16e", 0.6313, 0.6313, 0.6313]], "relaxed_in": "r²SCAN", "starting_structure": "a guess, made by putting other elements into a known structure and scaling its cell"}, "ground_state": {"method": "r²SCAN", "program": "dft", "energy_above_hull_meV_per_atom": 17, "magnetic_order": "ferromagnetic", "kind_of_order_is_decided_in_this_method": false}, "notes_on_the_results": {"notes": ["Perturbation theory here doesn't take r²SCAN with spin, so the electronic permittivity is PBEsol+U's, on the same structure. HSE06 gave no electronic permittivity. The response to a field didn't converge with the k-points of our usual mesh, and no finer one was run. So PBEsol stood in for HSE06, with a U of 4.38 eV on Mo. In our tests PBEsol+U's value was 8 to 34% above HSE06's in seven magnets, and 81% in one with a narrow gap, so it doesn't compare well with another crystal's in HSE06.", "Of the 0.96 that the ions add to the mean permittivity, 0.71 comes from the vibration at 277 cm⁻¹ (kinetic energy 80% S and 18% Mo), 0.10 from that at 372 cm⁻¹ (88% S and 12% In) and 0.10 from that at 112 cm⁻¹ (66% In, 18% Mo and 16% S). The polar vibrations' mean frequency, weighted by what each adds and taken over inverse squares, is 221 cm⁻¹.", "The lowest optical vibration's kinetic energy is 66% In, 18% Mo and 16% S, and the highest one's 74% S and 26% Mo.", "In this method a strain lowers the structure's energy, so it is mechanically unstable, and these values are for it undistorted.", "With so narrow a gap the electronic permittivity can be far off.", "A comparison in PBEsol, with a U of 4.38 eV on Mo, on the crystal relaxed again, gave no result. In PBEsol+U the crystal has no gap, so it screens a steady field completely. That relaxation, and any run in PBEsol with phonons or Berry phases, count in this record's times, but not in its values.", "A separate calculation in HSE06, on the structure that is given, and free to go on to a finer k-mesh, gave a mean electronic permittivity of 9.46.", "The remaining notes are on the crystal's structure and ground state.", "The magnetic order is undecided, since the lowest states are too close to rank with confidence.", "A distortion to a lower symmetry strains the crystal by up to 1.0% and shifts atoms by up to 0.04 Å, which is averaged out in the structure that is given.", "In r²SCAN, a gap as narrow as this crystal's is often half the real one, or less."]}, "run_times": {"this_property": ["r²SCAN finite-difference Γ-point phonons with their ground state (13 atoms, 192 k-points, spin-polarised): 8.3 min on 16 vCPUs (AMD EPYC).", "r²SCAN single point with Berry-phase polarisation, 28 runs (13 atoms, 6×6×6 k-mesh, spin-polarised): 13 to 67 s each on 16 vCPUs, summing to 15 min.", "HSE06 single point (13 atoms, 45 k-points, spin-polarised): 40 s on 16 vCPUs (AMD EPYC).", "HSE06 DFPT permittivity and Born charges with their ground state (13 atoms, 45 k-points, spin-polarised): 39 min on 32 vCPUs (Intel Xeon).", "PBEsol+U single point, 11 runs (13 atoms, spin-polarised): from 7 s to 33 s (both of those: 3×3×3 k-mesh, light settings) on 4 vCPUs (AMD EPYC), summing to 2.8 min.", "PBEsol+U single point (13 atoms, 7×7×7 k-mesh, spin-polarised): 27 s on 16 vCPUs (AMD EPYC).", "PBEsol+U search for the lowest filling of the orbitals, 3 runs (13 atoms, spin-polarised, light settings): from 6 s to 1.9 min (both of those: 16 k-points) on 4 vCPUs (AMD EPYC), summing to 2.1 min.", "PBEsol+U single point with band energies, 6 runs (13 atoms, spin-polarised): from 9 s (192 k-points, bands at 54 k-points) to 53 s (7×7×7 k-mesh, bands at 155 k-points) on 16 vCPUs (AMD EPYC), summing to 2.5 min.", "PBEsol+U single point with band energies (13 atoms, 192 k-points, bands at 5 k-points, spin-polarised): 23 s on 4 vCPUs (AMD EPYC).", "PBEsol+U DFPT permittivity and Born charges with their ground state (13 atoms, 5×5×5 k-mesh, further k-points of its own for the field's response, spin-polarised): 48 s on 16 vCPUs (AMD EPYC).", "PBEsol+U relaxation (13 atoms, 48 k-points, spin-polarised, 10 steps): 88 s on 4 vCPUs (AMD EPYC).", "PBEsol+U relaxation (13 atoms, 144 k-points, spin-polarised, 2 steps): 21 s on 16 vCPUs (AMD EPYC).", "Together these used 29 vCPU-hours."]}}